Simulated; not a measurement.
{"formula": "SrCuAu4Al2", "space_group": "R-3m", "property": "electric field gradients and quadrupole couplings", "method": {"name": "r²SCAN", "program": "dft", "known_error": "In our tests on 74 crystals, 83 quadrupole couplings of various elements lay typically 10% from the measured ones, and within 25% four times in five, though small ones can be far off."}, "notes": ["Spin–orbit coupling is left out, which can move the gradients at and beside Au. In our tests it moved some heavy elements' by next to nothing, and Bi's in Bi₂Se₃ by over half."], "caution": "Some of these results are doubtful; see the notes after them.", "structure": {"cell": {"a": 4.361, "c": 28.256}, "sites": [["Sr", "3a", 0, 0, 0], ["Cu", "3b", 0, 0, 0.5], ["Au", "6c", 0, 0, 0.1362], ["Au", "6c", 0, 0, 0.4066], ["Al", "6c", 0, 0, 0.2342]], "relaxed_in": "r²SCAN", "starting_structure": "a calculated one from the Alexandria database"}, "values": {"sites": null}, "ground_state": {"method": "r²SCAN", "program": "dft", "energy_above_hull_meV_per_atom": 89, "magnetic_order": "none"}, "notes_on_the_results": {"notes": ["The gradients are for atoms at rest. Vzz is the tensor's principal value of largest size, in 10²¹ V/m², and η its asymmetry. C_Q is the size of eQVzz/h, for ¹⁹⁷Au, which has spin 3/2 and Q = +547 mb (Stone, IAEA, INDC(NDS)-0833, 2021). A site's number counts its element's sites in the structure's order. None is given as a value, since a gradient at Au didn't settle.", "At Au1, Vzz = +7.94 along c (towards a neighbouring Al) and η = 0, so ¹⁹⁷Au has C_Q = 105 MHz and its NQR line at 52.5 MHz.", "The gradient at Au2 didn't settle, since its Vzz of about +0.70 changes by 0.21 on a coarser mesh of k-points.", "By Löwdin's projections, Au1's d orbitals hold 9.66 electrons, and dxy + dx²−y² − (dxz + dyz)/2 − dz² is 0.00, with z along the axis of Vzz. These counts move charge from anions to cations, so they compare only between sites with like neighbours, and to about 0.03 electron. A positive imbalance makes Vzz more positive, but uneven p orbitals, which aren't counted, often outweigh it.", "Vzz at other sites: Sr −0.75, Cu +1.15, Al +1.16.", "At another element's site that isn't called unsure, a coarser mesh of k-points may change the gradient by up to a quarter, or by 0.04 × 10²¹ V/m² where it is small."]}, "run_times": {"this_property": ["r²SCAN single point with electric field gradients, 2 runs (8 atoms, 800 eV cutoff): 49 s (1,350 k-points) and 65 s (2,700 k-points) on 16 vCPUs (Intel Xeon).", "r²SCAN single point (8 atoms, 722 k-points): 37 s on 4 vCPUs (Intel Xeon).", "Together these used 33 vCPU-minutes."]}}